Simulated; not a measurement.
{"formula": "CsBi4Te6", "space_group": "C2/m", "property": "the band gap as a Kohn–Sham gap plus an explicit derivative discontinuity", "method": {"name": "the GLLB-SC potential, starting from the crystal as relaxed in r²SCAN+rVV10", "program": "GPAW 26.7.0", "run_in": "GLLB-SC", "in_general": "Kuisma and colleagues' potential (2010) models exact exchange, and jumps when an electron is added. It runs self-consistently on the ground state's structure, in any antiferromagnetic order, without spin–orbit coupling. Against measured gaps (Tran and Blaha's list, 2017), at measured cells, ours err by 0.35 eV without bias for 29 common s–p semiconductors. They average 0.8 eV too high for 19 wide-gap insulators, and 0.9 too low for four copper(I) compounds. GPAW gives the levels and the discontinuity, and our own scripts find the band edges. Any check in JDFTx uses pseudopotentials from an atomic solver of our own, since it can't read GPAW's files."}, "structure": {"cell": {"a": 52.026, "b": 4.397, "c": 14.53, "beta": 101.23}, "sites": [["Cs", "4i", 0.0542, 0, 0.0111], ["Cs", "4i", 0.3129, 0, 0.9845], ["Bi", "4i", 0.0149, 0, 0.2931], ["Bi", "4i", 0.0404, 0, 0.6387], ["Bi", "4i", 0.1359, 0, 0.2515], ["Bi", "4i", 0.1634, 0, 0.5912], ["Bi", "4i", 0.2646, 0, 0.2431], ["Bi", "4i", 0.2873, 0, 0.5894], ["Bi", "4i", 0.3848, 0, 0.223], ["Bi", "4i", 0.4105, 0, 0.5605], ["Te", "4i", 0.0808, 0, 0.2882], ["Te", "4i", 0.1055, 0, 0.6006], ["Te", "4i", 0.1244, 0, 0.9186], ["Te", "4i", 0.2027, 0, 0.2576], ["Te", "4i", 0.2251, 0, 0.575], ["Te", "4i", 0.2393, 0, 0.8976], ["Te", "4i", 0.3242, 0, 0.2592], ["Te", "4i", 0.346, 0, 0.5721], ["Te", "4i", 0.3775, 0, 0.8881], ["Te", "4i", 0.4418, 0, 0.2182], ["Te", "4i", 0.4665, 0, 0.5345], ["Te", "4i", 0.4922, 0, 0.8523]], "relaxed_in": "r²SCAN+rVV10", "starting_structure": "a measured one from the Crystallography Open Database"}, "values": {"band_gap_in_GLLB-SC_in_eV": 0.79, "excess_of_the_least_direct_gap_over_the_band_gap_in_GLLB-SC_in_eV": 0.03}, "notes_on_the_results": {"notes": ["Band gap in GLLB-SC, by GPAW, on the structure that r²SCAN+rVV10 gave: 0.79 eV, indirect, from Γ to a point near k = (0.39, 0, −0.17). At their nearest, the two edges' k-points lie 0.08 Å⁻¹ apart. The least direct gap is 0.82 eV, at a point near k = (0.52, 0, −0.05). Here k is in the reciprocal axes of the conventional cell.", "The Kohn–Sham levels lie 0.54 eV apart, and the derivative discontinuity raises the empty ones by 0.24 eV.", "Band gap in r²SCAN+rVV10 itself, by our DFT code in the ground state: 0.54 eV, indirect, from Γ to a point near k = (0.45, 0, −0.16)."]}, "run_times": {"this_calculation": ["GPAW, GLLB-SC ground state and band-edge search (44 atoms, 40 k-points): 6.3 h on 16 vCPUs (AMD EPYC)."]}}